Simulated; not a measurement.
{"series": "Responses to fields and strains: Al0.67Sc0.33N with 4 Ca on cation sites and 4 X on cation sites, in a cell of 48 formula units, stress-free", "what_changes": "the element X", "about": "These values are gathered from the members' own records, and the series may have further members that aren't given here. A pair of members is compared in the methods that have both. The methods disagree on it if two put it in opposite orders, each by more than any stated margin, and it's otherwise too close to tell if one is within that margin. Signs are counted likewise. A percentage is null where the mean size is within the margin. Agreement between methods doesn't show that they're right.", "quantities": [{"quantity": "the wurtzite phase's static permittivity along c", "methods_and_checks": ["DFT, for one domain at 0 K, from structures that the learned potential PET-MAD proposed. Each functional has its own relaxations. Against measurements, the static permittivity of stress-free cells in r²SCAN+rVV10 had errors of −35 to +15% (9 values) in AlN and its alloys."], "members": [{"member": "Ti", "r²SCAN+rVV10": 15.25, "r²SCAN": 15.09, "PBEsol": 17.05, "LDA": 19.0, "HSE06": 14.92}, {"member": "Hf", "r²SCAN+rVV10": 15.88, "r²SCAN": 15.55, "PBEsol": 18.64, "LDA": 21.51, "HSE06": 15.66}, {"member": "Si", "r²SCAN+rVV10": 13.6, "r²SCAN": 13.51, "PBEsol": 15.06, "LDA": 15.09, "HSE06": 13.36}], "agreement": {"margin": 0.05, "all methods": {"on_each_member's_sign": {"agree": 3, "disagree": 0}, "on_each_pair's_order": {"agree": 3, "disagree": 0}}, "r²SCAN against r²SCAN+rVV10": {"on_each_member's_sign": {"agree": 3, "disagree": 0}, "on_each_pair's_order": {"agree": 3, "disagree": 0}, "mean_difference": -0.193, "mean_absolute_difference_as_percent_of_the_mean_size": 1.3, "mean_absolute_difference_in_changes_between_members_as_percent_of_their_mean_size": 10.5}, "PBEsol against r²SCAN+rVV10": {"on_each_member's_sign": {"agree": 3, "disagree": 0}, "on_each_pair's_order": {"agree": 3, "disagree": 0}, "mean_difference": 2.01, "mean_absolute_difference_as_percent_of_the_mean_size": 13.5, "mean_absolute_difference_in_changes_between_members_as_percent_of_their_mean_size": 57.0}, "LDA against r²SCAN+rVV10": {"on_each_member's_sign": {"agree": 3, "disagree": 0}, "on_each_pair's_order": {"agree": 3, "disagree": 0}, "mean_difference": 3.62, "mean_absolute_difference_as_percent_of_the_mean_size": 24.3, "mean_absolute_difference_in_changes_between_members_as_percent_of_their_mean_size": 181.6}, "HSE06 against r²SCAN+rVV10": {"on_each_member's_sign": {"agree": 3, "disagree": 0}, "on_each_pair's_order": {"agree": 3, "disagree": 0}, "mean_difference": -0.263, "mean_absolute_difference_as_percent_of_the_mean_size": 1.8, "mean_absolute_difference_in_changes_between_members_as_percent_of_their_mean_size": 4.8}}}, {"quantity": "the wurtzite phase's e33, in C/m²", "methods_and_checks": ["DFT, for one domain at 0 K, from structures that the learned potential PET-MAD proposed. Each functional has its own relaxations. Against measurements, the constants e of stress-free cells in r²SCAN+rVV10 had errors of −13 to +24% (14 values) in AlN and its alloys."], "members": [{"member": "Ti", "r²SCAN+rVV10": 2.92, "r²SCAN": 2.76, "PBEsol": 3.32, "LDA": 4.17, "HSE06": 2.86}, {"member": "Hf", "r²SCAN+rVV10": 3.22, "r²SCAN": 3.02, "PBEsol": 3.76, "LDA": 4.54, "HSE06": 3.19}, {"member": "Si", "r²SCAN+rVV10": 2.43, "r²SCAN": 2.28, "PBEsol": 2.8, "LDA": 2.94, "HSE06": 2.38}], "agreement": {"margin": 0.015, "all methods": {"on_each_member's_sign": {"agree": 3, "disagree": 0}, "on_each_pair's_order": {"agree": 3, "disagree": 0}}, "r²SCAN against r²SCAN+rVV10": {"on_each_member's_sign": {"agree": 3, "disagree": 0}, "on_each_pair's_order": {"agree": 3, "disagree": 0}, "mean_difference": -0.17, "mean_absolute_difference_as_percent_of_the_mean_size": 6.0, "mean_absolute_difference_in_changes_between_members_as_percent_of_their_mean_size": 6.3}, "PBEsol against r²SCAN+rVV10": {"on_each_member's_sign": {"agree": 3, "disagree": 0}, "on_each_pair's_order": {"agree": 3, "disagree": 0}, "mean_difference": 0.437, "mean_absolute_difference_as_percent_of_the_mean_size": 15.3, "mean_absolute_difference_in_changes_between_members_as_percent_of_their_mean_size": 21.5}, "LDA against r²SCAN+rVV10": {"on_each_member's_sign": {"agree": 3, "disagree": 0}, "on_each_pair's_order": {"agree": 3, "disagree": 0}, "mean_difference": 1.03, "mean_absolute_difference_as_percent_of_the_mean_size": 35.9, "mean_absolute_difference_in_changes_between_members_as_percent_of_their_mean_size": 102.5}, "HSE06 against r²SCAN+rVV10": {"on_each_member's_sign": {"agree": 3, "disagree": 0}, "on_each_pair's_order": {"agree": 3, "disagree": 0}, "mean_difference": -0.0467, "mean_absolute_difference_as_percent_of_the_mean_size": 1.6, "mean_absolute_difference_in_changes_between_members_as_percent_of_their_mean_size": 3.8}}}, {"quantity": "the wurtzite phase's d33 with its plane clamped, in pm/V", "methods_and_checks": ["DFT, for one domain at 0 K, from structures that the learned potential PET-MAD proposed. Each functional has its own relaxations. Against measurements, the constants d of stress-free cells in r²SCAN+rVV10 had errors of −22 to +28% (9 values) in AlN and its alloys."], "members": [{"member": "Ti", "note": "Its own record lists a doubt. The wurtzite phase's softest strain has a modulus of 54 GPa in r²SCAN+rVV10, 56 GPa in r²SCAN, 39 GPa in PBEsol, 14 GPa in LDA and 57 GPa in HSE06, so the constants d that involve it are uncertain.", "r²SCAN+rVV10": 18.23, "r²SCAN": 16.77, "PBEsol": 25.57, "LDA": 38.94, "HSE06": 17.72}, {"member": "Hf", "note": "Its own record lists a doubt. The wurtzite phase's softest strain has a modulus of 49 GPa in r²SCAN+rVV10, 53 GPa in r²SCAN, 27 GPa in PBEsol, 12 GPa in LDA and 51 GPa in HSE06, so the constants d that involve it are uncertain.", "r²SCAN+rVV10": 21.6, "r²SCAN": 19.54, "PBEsol": 31.91, "LDA": 43.58, "HSE06": 21.49}, {"member": "Si", "r²SCAN+rVV10": 12.68, "r²SCAN": 11.54, "PBEsol": 17.4, "LDA": 17.62, "HSE06": 12.3}], "agreement": {"margin": 0.05, "all methods": {"on_each_member's_sign": {"agree": 3, "disagree": 0}, "on_each_pair's_order": {"agree": 3, "disagree": 0}}, "r²SCAN against r²SCAN+rVV10": {"on_each_member's_sign": {"agree": 3, "disagree": 0}, "on_each_pair's_order": {"agree": 3, "disagree": 0}, "mean_difference": -1.55, "mean_absolute_difference_as_percent_of_the_mean_size": 8.9, "mean_absolute_difference_in_changes_between_members_as_percent_of_their_mean_size": 10.3}, "PBEsol against r²SCAN+rVV10": {"on_each_member's_sign": {"agree": 3, "disagree": 0}, "on_each_pair's_order": {"agree": 3, "disagree": 0}, "mean_difference": 7.46, "mean_absolute_difference_as_percent_of_the_mean_size": 42.6, "mean_absolute_difference_in_changes_between_members_as_percent_of_their_mean_size": 62.7}, "LDA against r²SCAN+rVV10": {"on_each_member's_sign": {"agree": 3, "disagree": 0}, "on_each_pair's_order": {"agree": 3, "disagree": 0}, "mean_difference": 15.9, "mean_absolute_difference_as_percent_of_the_mean_size": 90.7, "mean_absolute_difference_in_changes_between_members_as_percent_of_their_mean_size": 191.0}, "HSE06 against r²SCAN+rVV10": {"on_each_member's_sign": {"agree": 3, "disagree": 0}, "on_each_pair's_order": {"agree": 3, "disagree": 0}, "mean_difference": -0.333, "mean_absolute_difference_as_percent_of_the_mean_size": 1.9, "mean_absolute_difference_in_changes_between_members_as_percent_of_their_mean_size": 4.5}}}, {"quantity": "the wurtzite phase's thickness coupling kt², in %", "methods_and_checks": ["DFT, for one domain at 0 K, from structures that the learned potential PET-MAD proposed. Each functional has its own relaxations. Against measurements, the coupling of stress-free cells in r²SCAN+rVV10 had errors of −4 to +94% (7 values) in AlN and its alloys."], "members": [{"member": "Ti", "r²SCAN+rVV10": 28.2, "r²SCAN": 25.7, "PBEsol": 36.0, "LDA": 49.1, "HSE06": 27.7}, {"member": "Hf", "r²SCAN+rVV10": 33.1, "r²SCAN": 30.0, "PBEsol": 42.1, "LDA": 50.9, "HSE06": 33.1}, {"member": "Si", "r²SCAN+rVV10": 20.4, "r²SCAN": 18.0, "PBEsol": 26.7, "LDA": 28.0, "HSE06": 19.8}], "agreement": {"margin": 0.15, "all methods": {"on_each_member's_sign": {"agree": 3, "disagree": 0}, "on_each_pair's_order": {"agree": 3, "disagree": 0}}, "r²SCAN against r²SCAN+rVV10": {"on_each_member's_sign": {"agree": 3, "disagree": 0}, "on_each_pair's_order": {"agree": 3, "disagree": 0}, "mean_difference": -2.67, "mean_absolute_difference_as_percent_of_the_mean_size": 9.8, "mean_absolute_difference_in_changes_between_members_as_percent_of_their_mean_size": 5.5}, "PBEsol against r²SCAN+rVV10": {"on_each_member's_sign": {"agree": 3, "disagree": 0}, "on_each_pair's_order": {"agree": 3, "disagree": 0}, "mean_difference": 7.7, "mean_absolute_difference_as_percent_of_the_mean_size": 28.3, "mean_absolute_difference_in_changes_between_members_as_percent_of_their_mean_size": 21.3}, "LDA against r²SCAN+rVV10": {"on_each_member's_sign": {"agree": 3, "disagree": 0}, "on_each_pair's_order": {"agree": 3, "disagree": 0}, "mean_difference": 15.4, "mean_absolute_difference_as_percent_of_the_mean_size": 56.7, "mean_absolute_difference_in_changes_between_members_as_percent_of_their_mean_size": 104.7}, "HSE06 against r²SCAN+rVV10": {"on_each_member's_sign": {"agree": 3, "disagree": 0}, "on_each_pair's_order": {"agree": 3, "disagree": 0}, "mean_difference": -0.367, "mean_absolute_difference_as_percent_of_the_mean_size": 1.3, "mean_absolute_difference_in_changes_between_members_as_percent_of_their_mean_size": 4.7}}}, {"quantity": "the wurtzite phase's C33, in GPa", "methods_and_checks": ["DFT, for one domain at 0 K, from structures that the learned potential PET-MAD proposed. Each functional has its own relaxations. Against measurements, the stiffness of stress-free cells in r²SCAN+rVV10 had errors of −16 to +14% (19 values) in AlN and its alloys."], "members": [{"member": "Ti", "r²SCAN+rVV10": 160.0, "r²SCAN": 165.0, "PBEsol": 130.0, "LDA": 107.0, "HSE06": 161.0}, {"member": "Hf", "r²SCAN+rVV10": 149.0, "r²SCAN": 155.0, "PBEsol": 118.0, "LDA": 104.0, "HSE06": 149.0}, {"member": "Si", "r²SCAN+rVV10": 192.0, "r²SCAN": 198.0, "PBEsol": 161.0, "LDA": 167.0, "HSE06": 193.0}], "agreement": {"margin": 1.5, "all methods": {"on_each_member's_sign": {"agree": 3, "disagree": 0}, "on_each_pair's_order": {"agree": 3, "disagree": 0}}, "r²SCAN against r²SCAN+rVV10": {"on_each_member's_sign": {"agree": 3, "disagree": 0}, "on_each_pair's_order": {"agree": 3, "disagree": 0}, "mean_difference": 5.67, "mean_absolute_difference_as_percent_of_the_mean_size": 3.4, "mean_absolute_difference_in_changes_between_members_as_percent_of_their_mean_size": 2.3}, "PBEsol against r²SCAN+rVV10": {"on_each_member's_sign": {"agree": 3, "disagree": 0}, "on_each_pair's_order": {"agree": 3, "disagree": 0}, "mean_difference": -30.7, "mean_absolute_difference_as_percent_of_the_mean_size": 18.4, "mean_absolute_difference_in_changes_between_members_as_percent_of_their_mean_size": 2.3}, "LDA against r²SCAN+rVV10": {"on_each_member's_sign": {"agree": 3, "disagree": 0}, "on_each_pair's_order": {"agree": 3, "disagree": 0}, "mean_difference": -41.0, "mean_absolute_difference_as_percent_of_the_mean_size": 24.6, "mean_absolute_difference_in_changes_between_members_as_percent_of_their_mean_size": 65.1}, "HSE06 against r²SCAN+rVV10": {"on_each_member's_sign": {"agree": 3, "disagree": 0}, "on_each_pair's_order": {"agree": 3, "disagree": 0}, "mean_difference": 0.667, "mean_absolute_difference_as_percent_of_the_mean_size": 0.4, "mean_absolute_difference_in_changes_between_members_as_percent_of_their_mean_size": 2.3}}}]}